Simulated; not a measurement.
{"formula": "TiGeO4", "space_group": "Cmmm", "property": "point defect", "of": {"defect": "interstitial H"}, "method": {"name": "HSE06 supercell at one k-point, with the atoms held where r²SCAN left them after a search in PBEsol, and corrected for its size", "program": "VASP 6.6.1, with our DFT code for the band gap and the permittivities, and pydefect 0.10.1 for the correction", "known_error": "This sort of defect wasn't checked systematically, but donors' levels deeper than 0.1 eV were 0.3 eV from measured ones on average, and anion vacancies' 0.5 eV."}, "notes": ["Charges from +1 to −1 were calculated, in a supercell of 78 atoms whose images lie 9.5 Å apart. There, at one mean-value k-point, away from Γ, VASP relaxed eleven defect structures with PBEsol, and then, with r²SCAN, the best at each charge that the defect held. A relaxation stops, often at its first step in the second functional, once it is predicted to gain under 4 meV more in the first or 8 meV in the second, and that gain is counted. One that runs out of steps may have up to 50 meV left. The size correction (after Kumagai and Oba) uses a static permittivity of 23 to 109 by axis.", "Only its likeliest places were calculated, so a lower one may have been missed. Only the nearest neighbours are listed, so longer bonds may be left out.", "A shallow level's depth isn't the hybrid's own, since the model takes its mass and permittivity from the study in r²SCAN. In such a compound of Ti, HSE06's gap may be too wide as well as too narrow, and the levels' depths err with it.", "The remaining notes are on the crystal's structure and ground state.", "The gap in r²SCAN is typically 20 to 30% too narrow, by our tests."], "values": {"host_band_gap_eV": 2.9, "stable_charges": [1, 0], "further_charges_may_be_stable": true, "transition_levels": [{"charges": "+1/0", "above_valence_band_eV": 2.9, "below_conduction_band_eV": 0.0, "kind": "shallow donor"}]}, "structure": {"cell": {"a": 6.384, "b": 6.42, "c": 2.894}, "sites": [["Ti", "2a", 0, 0, 0], ["Ge", "2c", 0.5, 0, 0.5], ["O", "4h", 0.2002, 0, 0.5], ["O", "4i", 0, 0.3098, 0]], "relaxed_in": "r²SCAN", "starting_structure": "a calculated one, made by putting other elements into a structure from the Materials Project or the Crystallography Open Database and relaxing it with the learned potential PET-OMat"}, "ground_state": {"method": "r²SCAN", "program": "our DFT code", "energy_above_hull_meV_per_atom": 15, "magnetic_order": "none"}, "notes_on_the_results": {"notes": ["VASP then ran HSE06 on two of the defect's structures and on the perfect cell, with the atoms held. Those are the states that were stable in r²SCAN or might become so, and the hybrid hasn't tested any other charge. The valence-band top is the perfect cell's highest level, moved by r²SCAN's step from its k-point to the true top, and the gap of 2.9 eV is HSE06's by our DFT code.", "As the Fermi level rises through the gap, the defect's charge goes from +1 to 0. (+1/0) is shallow: no deeper state of its electron was found, and a hydrogen-like model with a calculated band mass of 0.64 free-electron masses binds it by under 0.01 eV. No negative state was found to be stable in the gap (but no starting structure put a second electron into the first one's distortion).", "Counting from the valence-band top, the study from r²SCAN's energies, in the same gap, has (+1/0) at 2.79 eV. That study's energy at a charge of 0 isn't plain r²SCAN's, whose self-interaction tends to spread a carrier. The trapped electron's energy is taken from its orbital, as calculated in the same structure without that carrier.", "At a charge of +1, it has 1 O at 0.99 Å."]}, "run_times": {"this_property": ["Our DFT code, r²SCAN single point (6 atoms, 144 k-points): 5 s on 4 vCPUs (Intel Xeon 6975P-C).", "Our DFT code, HSE06 single point with band energies (6 atoms, 200 k-points, bands at 1 k-point): 20 s on 16 vCPUs (Intel Xeon).", "Our DFT code, r²SCAN single point with band energies (6 atoms, 432 k-points, bands at 4 k-points): 5 s on 4 vCPUs (AMD EPYC 9R45).", "Our DFT code, r²SCAN DFPT Γ-point phonons, permittivity and Born charges with their ground state (6 atoms, 252 k-points, further k-points of its own for the field's response): 43 s on 4 vCPUs (Intel Xeon 6975P-C).", "Our DFT code, r²SCAN DFPT Γ-point phonons with their ground state (6 atoms, 1,000 k-points): 91 s on 4 vCPUs (Intel Xeon Platinum 8488C).", "pydefect, finite-size charge corrections, 21 runs: 2 to 6 s each on 4 vCPUs, summing to 60 s.", "Its runs, timed or not, include those on the perfect crystal, and the semilocal search for the defect's structures."]}}